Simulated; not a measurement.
{"film": "WSi2", "face": "tetragonal WSi₂(112)", "precursor": "WOCl4", "co_reactants": ["SiH3N(CH3)2"], "about": "A calculated cycle of thermal atomic layer deposition (ALD), in growth on one face of the film itself, so it says nothing of nucleation on another material. Its values are calculated, and use a measurement only where they say so. The precursor and the process may never have been tried, and volatility wasn't calculated. * marks an adsorbed species, (g) a gas and (s) a solid. Formulas show which atoms are joined, and no multiple bonds.", "caveat": "In rev-vdW-DF2's tests of this slab with Cl, CO and an adatom, a finer k-mesh than the energies' moved an energy of adsorption by up to 0.005 eV (0.3%), a wider cell (where the site was the same) by 0.04 eV (2.4%), and more held layers by 0.09 eV (5.5%), where the percentages are of those energies' mean size. Its outer atoms shift off their symmetric places, in patterns that lie within 0.02 eV a cell of one another. The film is taken to be this form of the crystal, though it may grow in another, or be amorphous.", "series": ["Thermal ALD on tetragonal WSi₂(112) with SiH3N(CH3)2, in which the metal's precursor changes", "Thermal ALD on tetragonal WSi₂(112) from WOCl4, in which the co-reactant changes", "Thermal ALD from WOCl4 and SiH3N(CH3)2, in which the film or its face changes"], "conditions": "WOCl4 at 10 Pa for 2 s, then SiH3N(CH3)2 at 100 Pa for 10 s, each followed by 5 s in vacuum.", "method": {"slab": "The slab was cut from the crystal at rev-vdW-DF2's lattice (a = 3.226, c = 7.858 Å), and is 8.4 Å thick, with its lowest 57% of atoms held and Si outermost. In rev-vdW-DF2 it had the lowest surface energy of 19 endings of 9 low-index faces that aren't polar, each in its smallest cell, at chemical potentials midway between those of the film's equilibria with its two neighbouring solids.", "dft": "Plane-wave PAW DFT in our DFT code. Each adsorbed fragment and each step was calculated alone on a slab about 11 to 14 Å wide. Learned potentials proposed poses and paths, and rev-vdW-DF2 gave the structures and the adsorbates' harmonic vibrations. r²SCAN+rVV10, optB88-vdW and RPBE are single points on those. optB88-vdW is close kin to rev-vdW-DF2, so their agreement shows little. RPBE has no dispersion, and can leave a molecule unbound on those structures, which acts as a false barrier to its landing, so its kinetics means little for bulky precursors.", "network": "The steps were listed by rule: the loss of each ligand, the scissions of small fragments, chosen transfers of H and of ligands, and the ways to volatile products. A step outside that list may be faster. A metal complex or silane that any of our cycles doses is taken only in the pose in which it lands, even where a step makes it on the face. Some have a form that is lower by 0.2 to about 2 eV, so such a step can be far too slow. A larger ligand breaks down only by the one or two routes that a rough search with the learned potential PET-MAD found easiest, and takes H in one order. That choice matters: for one Ru precursor, adding other cycles' carbon fragments cut the growth 7 to 600 times, and the precursor's own deposition thousands of times.", "rates": "Harmonic transition-state theory, on the adsorbates' own modes less a saddle's lowest, with those under 50 cm⁻¹ raised to that, and ideal gases with their full entropy. There's no tunnelling, and equivalent paths count once. Diffusion and a molecule's landing in its adsorbed state are assumed to have no barrier. An atom joins or leaves a solid, with no barrier, as a bare adatom. On a flat face a lone one usually lies well above the solid, so the last ligand may leave more easily at a real step or island. A metal atom can also do so with one of the face's O, as at a kink, and in a further run with one halogen. Either can give etching, which may or may not be real. Where DFT's layers of a compound film's own elements, or of Al or Zn, gather into islands, atoms also pass straight between those and the solids, which can speed etching as well as growth, though a step's values are a lone adatom's. Other atoms first have to leave theirs.", "simulation": "Our own mean-field rate equations, with 15 sites a nm² and nothing fitted to measurements, ran from the clean face for up to 100 cycles. Residues can go on building up for thousands, so even a growth that isn't marked as still changing may later fall, or stop. By-products never return, one with a metal, Si or B but no C or H leaves no faster than its vapour pressure in that functional allows (where it isn't also a reactant, and the calculated solids and 100 Pa of O2 can make it up; RPBE's is often many powers of ten above the others', and can give false etching), and the face keeps its structure. In a cycle, residues stay on top and block the face, and a solid that their chemical potentials favour is only noted. The precursor was also run by itself, on the steps that all its cycles on this face share, and once more with its metal's carbides, nitrides, oxides and phosphides free to grow and one atomic layer of the film within reach. Any carbon of its own can also become graphite, with no barrier, in a third such run, and in no other. In those three its own O, and its N except on a nitride, are crowded as its other fragments are. No other solid has a surface of its own, so the model can miss the growth of an oxide that ends a real window. The cycles ended sooner only where they repeated exactly, or were very slow to integrate. Any others are marked as still changing if their deposit varied by over 5% plus 0.005 atoms a nm² in the last 30, unless they swing. A swing's mean can depend on the time steps. The metal and each calculated compound of the film's two elements can grow, with no barrier to nucleation or to mixing, though a bare metal atom reaches a compound only through its pure solid, and one atomic layer of the earlier film can react in each cycle, or in the whole of a reactant's run by itself. Many windows rest on that depth. Si or B that nothing takes up stays adsorbed, so its dose limits itself by assumption. Bare foreign adatoms that are under 1e-20 a site name no solid, unless the face also holds islands of them, or bare carbon chains.", "crowding": "A fragment's binding weakens as in DFT's layers of it, or of one with the same two or more atoms other than H, and steeply beyond the densest, which a small cell can make too sharp for a large ligand. Any other, and NH3, is raised by the layer's spreading pressure times its van der Waals footprint, and if it's volatile by at most its binding. Any attraction in DFT's layers is left out, unless single atoms gather into islands. A gas with a calculated vapour pressure counts as volatile above 1e-4 Pa, a sharp switch that can itself start or stop the growth. Only this cycle's own layers lend their curves, so another cycle on this face may crowd the same fragment differently. A molecule that may lie on top of the layer takes almost no room, so one that evaporates slowly can pile up past a layer. A metal complex's saddle is raised as its reactants are, and any other by the mean of its two sides. There are no hydrogen bonds between unlike species, so NH3 and H2O are hindered too much. In 5678 of our rev-vdW-DF2 calculations of a fragment or a saddle in a layer of another, made after this rule was chosen, the mean rise was 0.52 eV, and 0.80 eV by this rule, whose mean error was 0.50 eV (77% of the rises' mean size). 40% of those layers were of O, CO, Cl or F, and 75% on pure metals. A full layer can jam, since a step's products need their whole size in it, which can give a false lack of growth. Growth can be very sensitive to those sizes: making one residue 7% smaller cut one cycle's a hundredfold, and giving fragments that differ only in H their own sizes, in place of one, moved some onsets by over 200 K, in several functionals alike. The model also assumes that H crowds only H, that bare metal atoms crowd only each other, that a co-reactant's own O, N, halogen, Si, B, Al or Zn species crowd only each other (but for O beside a halide or oxide precursor), and that all the rest crowd each other. In DFT's layers those groups do crowd each other. The assumption stands in for a real layer's defects and for reactions on top of it, so the groups' amounts can add up to more than a real face holds. One further run has a single group. Where a layer was calculated in two cells, and its lone fragment binds more strongly in the wider one than in the narrower, that gain is left out, as is any smaller repulsion."}, "checks_against_measurements": ["This model missed our pass mark against published processes (70% of each outcome right, and temperatures within 50 K, better than guessing their median and 75% in order). So did an earlier version, whose cases guided its changes. It ran at its own doses, on flat faces, and is fitted to no case, but wasn't built blind to any. Growth counted, self-limited or not, at any temperature that the paper tried, unless one foreign solid stayed favoured. The figures are rev-vdW-DF2's. Its new cases are too few for a pass. Of 6 processes that grew the metal, it grew it in 3, but all of those are just old cases with one more dose. In 6 that grew an oxide or a nitride, it grew no metal, but nothing else either. For 7 precursors, its temperatures of decomposition were a mean 219 K from the published ones (42% of the absolute temperature; +162 K with its sign), or 120 K (23%; +40 K) if their carbon can become graphite, against 85 K for guessing their median. Many of the published ones are only upper bounds, and one is disputed. On the old cases, which are no test of the changes, it grew the metal in 19 of the 24 that did (RPBE in 4, and rev-vdW-DF2 in 2 if every adsorbate crowds every other), and wrongly in 3 of the 11 that didn't. It was off by 78 K (16%; +58 K) in 18 lowest reported temperatures of growth, against 47 K for guessing, and by 267 K (50%; +255 K) in 8 of decomposition, or 126 K (24%; +37 K) with graphite, against 86 K. Temperatures outside 50 to 650 °C count as those ends, and without graphite 9 of the 15 precursors didn't decompose below 650 °C. Most of the processes that grew the metal burn the ligands of Ru, Rh or Ir, and none confirms the model's growth from a chloride, or of a silicide or an aluminide.", "Against the tabulated enthalpies of 26 whole reactions of 12 precursors (halides, carbonyls and RuO₄), for each molecule of precursor, the mean absolute error was 1.57 eV (47% of the mean size) in rev-vdW-DF2, 1.59 (47%) in r²SCAN+rVV10, 1.94 (57%) in optB88-vdW and 1.76 (52%) in RPBE. Every one was too far uphill in every method, so the methods' spread doesn't show this error. VASP repeated three of them in all but RPBE, and was a further 0.05 to 0.36 eV uphill (2% to 13% of the error). In rev-vdW-DF2, 93 differences between them of over 0.3 eV (5.1 on average) were 15% off, and 95% had the right sign. So rev-vdW-DF2 missed our pass mark (0.5 eV and 15%). For 3 that burn two precursors' ligands, the mean absolute error was 5.53 eV (8.9% of the mean size) in rev-vdW-DF2, 4.46 (7.1%) in r²SCAN+rVV10, 5.67 (9.1%) in optB88-vdW and 4.88 (7.8%) in RPBE. So rev-vdW-DF2 missed our pass mark (the same).", "Against 15 barriers of small molecules on Ru, Rh, Ir and NiAl, derived from measurements (three are those of functionals that match molecular beams, one of them RPBE), the mean absolute error was 0.41 eV (46% of the mean size) in rev-vdW-DF2, 0.50 (55%) in r²SCAN+rVV10, 0.35 (39%) in optB88-vdW and 0.16 (18%) in RPBE. On average rev-vdW-DF2 put the 7 from the gas 0.56 eV (77%) too low, the 5 splittings on the surface 0.29 eV (31%) too low and the 3 recombinations 0.28 eV (22%) too high. In rev-vdW-DF2, 29 differences between them of over 0.2 eV (0.87 on average) were 58% off, and 86% had the right sign. So rev-vdW-DF2 missed our pass mark (0.2 eV and 25%, with differences under 50% off and 85% right in sign). RPBE met it. Trends between faces are barely tested. No measured case had a halogen, a precursor or a large ligand, or was on Mo or a silicide.", "Against 9 binding energies of H, O and small molecules on Ru, Rh and Ir, derived from measurements, the mean absolute error was 0.33 eV (29% of the mean size) in rev-vdW-DF2, 0.49 (43%) in r²SCAN+rVV10, 0.33 (29%) in optB88-vdW and 0.29 (25%) in RPBE. In rev-vdW-DF2, all of them were too strong. RPBE's error is mostly that of NH₃ and two alkanes, which it binds too weakly or not at all. In rev-vdW-DF2, 7 differences between them of over 0.2 eV (0.61 on average) were 25% off, and 100% had the right sign. So rev-vdW-DF2 missed our pass mark (0.2 eV and 25%, with differences under 50% off and 85% right in sign). Trends between faces are barely tested. No measured case had a halogen, a precursor or a large ligand, or was on Mo or a compound."], "this_network": {"fragments": 100, "steps": {"with a saddle": 163, "with no saddle on their lowest proposed path": 4, "with an estimated top": 4, "dropped, since a fragment of theirs falls apart by itself": 2}, "layers": 22}, "how_steps_are_given": "Each functional's list is the reaction energy and the barrier (electronic, in eV), and log10 of the rate constant per second at 200, 300 and 400 °C. All are for the bare face, and count from reactants that lie apart, so crowding changes them. A rate is the constant times each reactant's coverage, and a landing's is for one site at its dose's pressure. The bonds and the prefactor are rev-vdW-DF2's, and the prefactor goes with the electronic barrier at 300 °C. The lists of fastest steps rank only scissions, chosen transfers and desorption, and not additions or most other reverse steps, which may be faster.", "cycle": {"simulation": "rev-vdW-DF2's at 400 °C", "outcome": "no growth of WSi2, with solid SiO2 favoured", "route": "A closed route for one unit of film, which doesn't run at any useful rate. It's pieced together from the commonest steps in any of that simulation's cycles, with a preference for taking up a co-reactant and for ordinary by-products.", "net": {"reaction": "WOCl4(g) + 3 SiH3N(CH3)2(g) → WSi2(s) + SiCl4(g) + 3 CH3NCH2(g) + 5 H2(g) + H2O(g)", "electronic energy, and free energy at 200, 300 and 400 °C with each gas at 1 bar, in eV": {"rev-vdW-DF2": [1.28, -2.64, -3.34, -4.05], "r²SCAN+rVV10": [1.44, -2.47, -3.17, -3.89], "optB88-vdW": [1.94, -1.97, -2.68, -3.39], "RPBE": [1.11, -2.8, -3.51, -4.22]}, "agreement": "The functionals agree on the sign at 300 °C, where they differ by up to 0.83 eV, or 26% of its mean size.", "by_other_methods": {"about": "Enthalpy at 298 K, partly from measurement. The gases and the solid's free atoms are in each method, in Gaussians, with rev-vdW-DF2's vibrations. The atoms condense by their elements' measured enthalpies of sublimation (CRC Handbook, 2000), and a compound forms from its elements in rev-vdW-DF2. It has no spin–orbit coupling, whose lowering of a heavy atom would put deposition further downhill. No rate or simulation uses it. Against the tabulated enthalpies of 12 reductions of gaseous halides and oxides by H₂, the mean absolute error was 0.46 eV (20% of the mean size) in ωB97M-V, 0.55 (23%) in ωB97M(2) and 0.35 (15%) in CCSD(T). So ωB97M-V missed our pass mark (0.5 eV and 15%). On the 26 reactions by which the slabs' methods were checked, the mean absolute error was 0.72 eV (21% of the mean size) in ωB97M-V, 0.85 (25%) in ωB97M(2) and 0.32 (9.4%) in CCSD(T). On the 3 that burn ligands, the mean absolute error was 1.68 eV (2.7% of the mean size) in ωB97M-V, 1.68 (2.7%) in ωB97M(2) and 0.32 (2.1%) in CCSD(T) (on the 1 that gave a value). No scored case had Rh or Ir.", "enthalpy_at_25_°C_eV": {"CCSD(T)": 0.0, "ωB97M-V": -0.1, "ωB97M(2)": 0.76}}}, "doses": [{"dose": "WOCl4", "sum": "WOCl4(g) + 3 Si* → WSi2(s) + SiCl4(g) + O*", "steps": [{"step": "WOCl4(g) → WOCl4*", "rev-vdW-DF2": [-2.32, 0.0, 3.6, 3.6, 3.6], "r²SCAN+rVV10": [-2.55, 0.0, 3.6, 3.6, 3.6], "optB88-vdW": [-2.41, 0.0, 3.6, 3.6, 3.6], "RPBE": [-0.83, 0.0, 3.6, 3.6, 3.6]}, {"step": "WOCl4* → WOCl3* + Cl*", "rev-vdW-DF2": [-1.2, 0.36, 8.6, 9.3, 9.8], "r²SCAN+rVV10": [-1.39, 0.26, 9.7, 10.2, 10.5], "optB88-vdW": [-1.09, 0.34, 8.8, 9.4, 9.9], "RPBE": [0.36, 8.7, 9.3, 9.8], "bonds_at_the_saddle": "W–Cl 3.79 Å", "log10_prefactor": 12.5}, {"step": "WOCl3* → WOCl2* + Cl*", "rev-vdW-DF2": [-0.8, 0.05, 12.4, 12.5, 12.5], "r²SCAN+rVV10": [-1.02, 0.0, 13.0, 13.1, 13.1], "optB88-vdW": [-0.74, 0.1, 11.9, 12.0, 12.2], "RPBE": [-1.02, 0.05, 12.4, 12.5, 12.6], "bonds_at_the_saddle": "W–Cl 2.89 Å", "log10_prefactor": 13.0}, {"step": "WOCl2* → WOCl* + Cl*", "rev-vdW-DF2": [-1.01, 0.1, 11.6, 11.8, 12.0], "r²SCAN+rVV10": [-1.03, 0.1, 11.6, 11.8, 12.0], "optB88-vdW": [-1.03, 0.07, 12.0, 12.1, 12.2], "RPBE": [-1.34, 0.02, 12.5, 12.6, 12.6], "bonds_at_the_saddle": "W–Cl 3.07 Å", "log10_prefactor": 12.7}, {"step": "WOCl* → WO* + Cl*", "rev-vdW-DF2": [0.09, 0.54, 6.5, 7.5, 8.2], "r²SCAN+rVV10": [0.19, 0.59, 6.0, 7.1, 7.9], "optB88-vdW": [0.1, 0.56, 6.4, 7.4, 8.1], "RPBE": [-0.16, 0.54, 6.6, 7.6, 8.3], "bonds_at_the_saddle": "W–Cl 3.04 Å", "log10_prefactor": 12.3}, {"step": "WO* → W(s) + O*, as at a kink, with no saddle by assumption", "reaction_energy_eV": {"rev-vdW-DF2": -0.54, "r²SCAN+rVV10": -0.7, "optB88-vdW": -0.56, "RPBE": -0.1}}, {"step": "Cl* + Si* → SiCl*", "rev-vdW-DF2": [0.58, 0.9, 2.6, 4.3, 5.5], "r²SCAN+rVV10": [0.56, 0.95, 2.1, 3.9, 5.1], "optB88-vdW": [0.51, 0.86, 3.1, 4.7, 5.8], "RPBE": [0.59, 0.98, 1.8, 3.6, 4.9], "bonds_at_the_saddle": "Si–Cl 2.27 Å", "log10_prefactor": 12.2}, {"step": "SiCl* + Cl* → SiCl2*", "rev-vdW-DF2": [0.26, 0.55, 6.5, 7.6, 8.3], "r²SCAN+rVV10": [0.29, 0.65, 5.5, 6.7, 7.5], "optB88-vdW": [0.25, 0.57, 6.3, 7.4, 8.1], "RPBE": [0.37, 0.7, 5.0, 6.3, 7.2], "bonds_at_the_saddle": "Cl–Si 2.30 Å", "log10_prefactor": 12.4}, {"step": "SiCl2* + Cl* → SiCl3*", "rev-vdW-DF2": [0.4, 0.62, 5.8, 6.9, 7.7], "r²SCAN+rVV10": [0.46, 0.72, 4.8, 6.1, 7.0], "optB88-vdW": [0.33, 0.67, 5.2, 6.5, 7.4], "RPBE": [0.19, 0.81, 3.8, 5.3, 6.3], "bonds_at_the_saddle": "Si–Cl 2.60 Å", "log10_prefactor": 12.4}, {"step": "SiCl3* + Cl* → SiCl4*", "rev-vdW-DF2": [1.52, 1.95, -8.5, -4.9, -2.3], "r²SCAN+rVV10": [1.64, 2.19, -11.0, -6.9, -4.1], "optB88-vdW": [1.52, 1.95, -8.5, -4.9, -2.3], "RPBE": [1.43, 2.19, -10.9, -6.9, -4.0], "bonds_at_the_saddle": "Cl–Si 2.20 Å", "log10_prefactor": 12.3}, {"step": "SiCl4* → SiCl4(g)", "rev-vdW-DF2": [0.41, 0.41, 11.9, 12.5, 12.9], "r²SCAN+rVV10": [0.43, 0.43, 11.8, 12.4, 12.7], "optB88-vdW": [0.52, 0.52, 10.8, 11.6, 12.1], "RPBE": [-0.23, 0.0, 13.0, 13.1, 13.1], "log10_prefactor": 16.1}, {"step": "5/3 W(s) + Si* → 1/3 W5Si3(s)", "times": "3/5", "reaction_energy_eV": {"rev-vdW-DF2": -0.44, "r²SCAN+rVV10": -0.57, "optB88-vdW": -0.39, "RPBE": -0.45}}, {"step": "1/7 W5Si3(s) + Si* → 5/7 WSi2(s)", "times": "7/5", "reaction_energy_eV": {"rev-vdW-DF2": -0.55, "r²SCAN+rVV10": -0.64, "optB88-vdW": -0.51, "RPBE": -0.54}}]}, {"dose": "SiH3N(CH3)2", "sum": "3 SiH3N(CH3)2(g) + O* → 3 CH3NCH2(g) + 5 H2(g) + H2O(g) + 3 Si*", "steps": [{"step": "SiH3N(CH3)2(g) → SiH3N(CH3)2*", "times": "3", "rev-vdW-DF2": [-1.31, 0.0, 5.0, 4.9, 4.9], "r²SCAN+rVV10": [-1.43, 0.0, 5.0, 4.9, 4.9], "optB88-vdW": [-1.33, 0.0, 5.0, 4.9, 4.9], "RPBE": [-0.24, 0.0, 1.5, 1.3, 1.2]}, {"step": "SiH3N(CH3)2* → SiH2N(CH3)2* + H*", "times": "3", "rev-vdW-DF2": [-1.08, 0.35, 8.9, 9.4, 9.7], "r²SCAN+rVV10": [-1.2, 0.39, 8.4, 9.0, 9.4], "optB88-vdW": [-1.0, 0.41, 8.2, 8.8, 9.2], "RPBE": [-1.12, 0.39, 8.5, 9.1, 9.5], "bonds_at_the_saddle": "Si–H 1.71 Å", "log10_prefactor": 12.4}, {"step": "SiH2N(CH3)2* → SiHN(CH3)2* + H*", "times": "3", "rev-vdW-DF2": [-0.09, 0.53, 8.1, 9.0, 9.6], "r²SCAN+rVV10": [-0.24, 0.51, 8.4, 9.2, 9.8], "optB88-vdW": [0.0, 0.59, 7.5, 8.5, 9.2], "RPBE": [-0.12, 0.53, 8.1, 9.0, 9.7], "bonds_at_the_saddle": "Si–H 2.06 Å", "log10_prefactor": 13.7}, {"step": "SiHN(CH3)2* → N(CH3)2* + SiH*", "times": "3", "rev-vdW-DF2": [-0.02, 0.07, 12.4, 12.6, 12.6], "r²SCAN+rVV10": [-0.01, 0.11, 12.1, 12.2, 12.4], "optB88-vdW": [-0.14, 0.06, 12.5, 12.6, 12.7], "RPBE": [-0.23, 0.0, 13.0, 13.1, 13.1], "bonds_at_the_saddle": "N–Si 2.49 Å", "log10_prefactor": 13.2}, {"step": "N(CH3)2* → CH3NCH2* + H*", "times": "3", "rev-vdW-DF2": [0.25, 1.16, 1.3, 3.2, 4.6], "r²SCAN+rVV10": [0.22, 1.2, 0.9, 2.9, 4.3], "optB88-vdW": [0.2, 1.19, 1.0, 3.0, 4.3], "RPBE": [0.4, 1.34, -0.6, 1.6, 3.2], "bonds_at_the_saddle": "C–H 1.75 Å", "log10_prefactor": 13.4}, {"step": "CH3NCH2* → CH3NCH2(g)", "times": "3", "rev-vdW-DF2": [1.72, 1.72, 0.4, 3.4, 5.5], "r²SCAN+rVV10": [1.87, 1.87, -1.3, 2.0, 4.3], "optB88-vdW": [1.79, 1.79, -0.3, 2.8, 5.0], "RPBE": [0.93, 0.93, 8.8, 10.3, 11.4], "log10_prefactor": 18.5}, {"step": "SiH* → Si* + H*", "times": "3", "rev-vdW-DF2": [-0.42, 0.31, 10.1, 10.7, 11.0], "r²SCAN+rVV10": [-0.38, 0.47, 8.4, 9.3, 9.8], "optB88-vdW": [-0.35, 0.35, 9.7, 10.3, 10.7], "RPBE": [-0.48, 0.28, 10.4, 10.9, 11.2], "bonds_at_the_saddle": "Si–H 2.09 Å", "log10_prefactor": 13.4}, {"step": "2 H* → H2*", "times": "5", "rev-vdW-DF2": [1.08, 1.73, -4.5, -1.4, 0.8], "r²SCAN+rVV10": [1.31, 1.92, -6.5, -3.0, -0.6], "optB88-vdW": [1.08, 1.8, -5.2, -2.0, 0.3], "RPBE": [1.06, 1.8, -5.1, -1.9, 0.3], "bonds_at_the_saddle": "H–H 0.95 Å", "log10_prefactor": 13.8}, {"step": "H2* → H2(g)", "times": "5", "rev-vdW-DF2": [0.06, 0.06, 11.3, 11.2, 11.2], "r²SCAN+rVV10": [0.06, 0.06, 11.4, 11.3, 11.2], "optB88-vdW": [0.08, 0.08, 11.1, 11.1, 11.1], "RPBE": [-0.02, 0.0, 12.2, 12.0, 11.8], "log10_prefactor": 11.8}, {"step": "H2O* → H2O(g)", "rev-vdW-DF2": [0.45, 0.45, 11.1, 11.7, 12.1], "r²SCAN+rVV10": [0.59, 0.59, 9.5, 10.4, 11.0], "optB88-vdW": [0.42, 0.42, 11.3, 11.9, 12.3], "RPBE": [0.13, 0.13, 13.0, 13.1, 13.1], "log10_prefactor": 15.6}, {"step": "2 OH* → H2O* + O*", "rev-vdW-DF2": [1.39, 1.39, -1.7, 1.0, 2.9], "r²SCAN+rVV10": [1.42, 1.42, -2.0, 0.7, 2.7], "optB88-vdW": [1.42, 1.42, -2.0, 0.8, 2.7], "RPBE": [1.6, 1.6, -3.9, -0.8, 1.3], "bonds_at_the_saddle": "O–H 1.15 Å, H–O 1.32 Å", "log10_prefactor": 13.3}, {"step": "NH* + O* → OH* + N*", "times": "2", "rev-vdW-DF2": [0.0, 0.71, 6.9, 8.0, 8.8], "r²SCAN+rVV10": [0.05, 0.84, 5.6, 6.9, 7.9], "optB88-vdW": [0.02, 0.74, 6.5, 7.7, 8.5], "RPBE": [-0.24, 0.57, 8.4, 9.2, 9.8], "bonds_at_the_saddle": "N–H 1.24 Å, H–O 1.38 Å", "log10_prefactor": 14.2}, {"step": "H* + N* → NH*", "times": "2", "rev-vdW-DF2": [0.13, 1.4, -1.2, 1.3, 3.1], "r²SCAN+rVV10": [0.16, 1.52, -2.4, 0.3, 2.2], "optB88-vdW": [0.17, 1.48, -2.1, 0.6, 2.5], "RPBE": [0.17, 1.45, -1.7, 0.9, 2.7], "bonds_at_the_saddle": "N–H 1.55 Å", "log10_prefactor": 13.6}]}]}, "competing_reactions": {"fastest_steps_of_each_reactant_and_ligand": {"WOCl4*": [{"step": "WOCl4* → WOCl3* + Cl*", "values": "as above"}, {"step": "WOCl4* + Si* → WOCl3* + SiCl*", "rev-vdW-DF2": [-0.62, 0.46, 7.1, 8.0, 8.6], "r²SCAN+rVV10": [-0.84, 0.48, 7.0, 7.9, 8.5], "optB88-vdW": [-0.58, 0.56, 6.1, 7.1, 7.9], "RPBE": [-0.45, 0.6, 5.7, 6.8, 7.6], "bonds_at_the_saddle": "W–Cl 2.50 Å, Cl–Si 2.37 Å", "log10_prefactor": 12.1}, {"step": "WOCl4* → WCl2* + 2 Cl* + O*", "note": "No minimum was found for WCl4*, whose pieces stand for it.", "rev-vdW-DF2": [-2.58, 1.7, 3.6, 5.0], "r²SCAN+rVV10": [-3.05, 0.97, 2.5, 4.3, 5.6], "optB88-vdW": [-2.43, 1.13, 0.8, 2.9, 4.3], "RPBE": [-2.8, 1.24, -0.3, 1.9, 3.6], "bonds_at_the_saddle": "W–O 2.21 Å", "log10_prefactor": 12.8}, {"step": "WOCl4* → WOCl4(g)", "rev-vdW-DF2": [2.32, 2.32, -6.5, -2.4, 0.5], "r²SCAN+rVV10": [2.55, 2.55, -9.0, -4.4, -1.3], "optB88-vdW": [2.41, 2.41, -7.5, -3.2, -0.2], "RPBE": [0.83, 0.83, 9.4, 10.8, 11.7], "log10_prefactor": 18.0}], "SiH3N(CH3)2*": [{"step": "SiH3N(CH3)2* → SiH2N(CH3)2* + H*", "values": "as above"}, {"step": "SiH3N(CH3)2* → N(CH3)2* + SiH3*", "rev-vdW-DF2": [-0.57, 0.61, 6.3, 7.4, 8.2], "r²SCAN+rVV10": [-0.62, 0.7, 5.3, 6.6, 7.4], "optB88-vdW": [-0.61, 0.64, 5.9, 7.1, 7.9], "RPBE": [-0.98, 0.63, 6.1, 7.2, 8.0], "bonds_at_the_saddle": "N–Si 2.19 Å", "log10_prefactor": 12.7}, {"step": "SiH3N(CH3)2* → SiH3N(CH3)2(g)", "rev-vdW-DF2": [1.31, 1.31, 5.0, 7.2, 8.7], "r²SCAN+rVV10": [1.43, 1.43, 3.8, 6.2, 7.9], "optB88-vdW": [1.33, 1.33, 4.8, 7.0, 8.6], "RPBE": [0.24, 0.24, 13.0, 13.1, 13.1], "log10_prefactor": 18.8}]}, "the_precursor_alone": {"about": "One dose and purge of the precursor on the clean face at 400 °C, in rev-vdW-DF2's simulation.", "gases_given_off_less_taken_up_per_nm2": {"WOCl4(g)": -18, "WOCl3(g)": 13, "SiCl2(g)": 6.7, "SiCl4(g)": 3.3, "WCl4(g)": 0.6, "WO2Cl2(g)": 0.48}, "left_on_each_nm2": {"O*": 4.2, "Cl*": 3.6}, "doubt": "For its gases to leave at 400 °C, the model's crowding has to weaken their binding: WCl4's by at least 2.9 eV. On a real face they may stay, or react in another way.", "one_of_its_routes": "WOCl4(g) → WOCl3(g) + Cl*", "steps": [{"step": "WOCl4(g) → WOCl4*", "values": "as above"}, {"step": "WOCl4* → WOCl3* + Cl*", "values": "as above"}, {"step": "WOCl3* → WOCl3(g)", "rev-vdW-DF2": [3.08, 3.08, -12.4, -6.8, -3.0], "r²SCAN+rVV10": [3.3, 3.3, -14.7, -8.8, -4.6], "optB88-vdW": [3.04, 3.04, -11.9, -6.5, -2.7], "RPBE": [1.39, 1.39, 5.7, 8.1, 9.7], "log10_prefactor": 20.3}]}, "by_thermodynamics": {"about": "Each reactant's most favourable overall reaction by itself or with the film, whatever its rate, among the calculated solids and this network's gases, by rev-vdW-DF2's free energy at 300 °C.", "WOCl4": {"reaction": "3/4 WSi2(s) + WOCl4(g) → 1/2 SiO2(s) + 7/4 W(s) + SiCl4(g)", "electronic energy, and free energy at 200, 300 and 400 °C with each gas at 1 bar, in eV": {"rev-vdW-DF2": [-2.84, -2.66, -2.63, -2.59], "r²SCAN+rVV10": [-3.29, -3.11, -3.08, -3.04], "optB88-vdW": [-3.0, -2.83, -2.79, -2.76], "RPBE": [-2.39, -2.21, -2.18, -2.15]}, "agreement": "The functionals agree on the sign at 300 °C, where they differ by up to 0.90 eV, or 34% of its mean size."}, "SiH3N(CH3)2": {"reaction": "7/12 WSi2(s) + SiH3N(CH3)2(g) → 1/4 Si3N4(s) + 17/12 SiC(s) + 7/12 WC(s) + 9/2 H2(g)", "electronic energy, and free energy at 200, 300 and 400 °C with each gas at 1 bar, in eV": {"rev-vdW-DF2": [-1.58, -3.85, -4.18, -4.51], "r²SCAN+rVV10": [-1.62, -3.89, -4.21, -4.55], "optB88-vdW": [-1.8, -4.07, -4.4, -4.74], "RPBE": [-0.4, -2.67, -3.0, -3.33]}, "agreement": "The functionals agree on the sign at 300 °C, where they differ by up to 1.40 eV, or 35% of its mean size."}}, "decomposition_in_the_gas": {"method": "Single points in Gaussian bases in our DFT code, on PBE0-D3(BJ) structures, for the single steps that a search with the learned potential OrbMol-v2 found likeliest. Saddles have transition-state theory's rates, and bonds that break without one a ceiling, from rejoining at every collision. The rates are for 10 Pa of the vapour in 100 Pa of N2, and are forward ones alone, so less is lost where the products rejoin. Surfaces, chains and routes of several steps aren't counted, and can be far faster. Against 5 measured rates of silanes' and aluminium alkyls' eliminations at high pressure, the rates were off by a mean factor of 18.1 in ωB97M-V, 19.8 in PBE0-D3(BJ) and 86.0 in r²SCAN-D4. As free-energy barriers, in ωB97M-V, 8 differences between them of over 0.2 eV (0.68 on average) were 29% off, and 100% had the right sign. So ωB97M-V missed our pass mark (tenfold, with differences under 50% off and 85% right in sign). No transition metal's rate was checked, nor the slowing at low pressure. These rates aren't in the simulation.", "WOCl4": {"fastest_at_400_°C": "WOCl4 → WOCl3 + Cl", "log10 of a ceiling on the calculated channels' forward rate per second at 200, 300 and 400 °C": {"ωB97M-V": [-11.9, -7.3, -4.2], "PBE0-D3(BJ)": [-13.7, -8.6, -5.3], "r²SCAN-D4": [-15.8, -10.2, -6.5], "ωB97M(2)": [-13.5, -8.5, -5.1], "CCSD(T)": [-12.6, -7.8, -4.6]}}, "SiH3N(CH3)2": {"fastest_at_400_°C": "SiH3N(CH3)2 → SiHN(CH3)2 + H2", "log10 of the calculated channels' forward rate per second at 200, 300 and 400 °C": {"ωB97M-V": [-14.8, -9.8, -6.3], "PBE0-D3(BJ)": [-13.4, -8.7, -5.3], "r²SCAN-D4": [-12.9, -8.3, -4.9], "ωB97M(2)": [-15.8, -10.6, -7.0], "CCSD(T)": [-15.0, -10.0, -6.5]}}}}, "simulated_growth": {"about": "Simulated every 25 °C. Growth is the metal's atoms a nm² in the last cycle, and counts from 0.15. It's unlimited, as in chemical vapour deposition, if it's over 30 or if a dose of the precursor by itself still deposits over a quarter as much after 200 to 1,900 s of it, on the shared steps, which lack any traps or routes that this cycle's add. That deposit may then still be changing, by tenfold or more. What one reactant deposits otherwise is named at about that share, and etching is a net loss of the metal. Such rates assume an endless supply of gas. Self-limited growth needn't be saturated, since the cycle may clear the residues that stop a reactant by itself. A window is where growth is self-limited, the metal's share of the deposit is within 9 at.% of the film's, the precursor doesn't go on depositing with its residues, and no foreign solid is named. One is named only if it's favoured at the end of every dose (in unlimited growth, of the precursor's), among the elements and the incomplete set of compounds, nearly all binary, that were calculated. The face also has to hold over one atom a nm² of each of its foreign elements, even if only in whole ligands, so a solid may be favoured within a window too. Of several, the one that gains most for each of its atoms is named, though another may be more stable. Where the cycles swing, and no solid passes that test in all of them, one that passes it in over half of them is named. All four functionals put every checked deposition from a halide, a carbonyl or RuO4 too far uphill, by about half of its enthalpy's mean size, so a lack of growth, or etching, may be false even where they agree.", "doubt": "SiO or WOCl3 leaves as fast as its vapour pressure in the model allows at 550 to 625 °C in rev-vdW-DF2; 150 to 175 and 550 to 650 °C in optB88-vdW; 425 to 450 °C in RPBE. That rate is an upper bound, and the pressure can be several powers of ten off, so any etching, onset or end of growth there is unsure. Near or below the simulated amounts of O* and Si*, DFT's layers rebuild the face or react, so their saturation is unsure, and a real face may go on reacting.", "rev-vdW-DF2": {"outcomes": {"50 to 525 °C": "no growth of WSi2, with solid SiO2 favoured", "550 to 650 °C": "etching; a dose converts or removes nearly all of the main solid within reach, so the amounts may depend on that assumed depth"}, "°C": [100, 150, 200, 250, 300, 350, 400], "W in a cycle": [0, 0.051, 0.01, 0, 0, 0, 0], "Si in a cycle": [0, -0.078, 0.021, 0, 0, 0, 0], "W from the precursor alone": [0.0052, 0, 0, 0, "etches all within reach", "etches all within reach", "etches all within reach"], "still_changing_in_the_last_cycle": "175, 225 and 525 °C", "where_the_film_loses_almost_only_Si,_which_can't_last": "125 °C", "earlier_cycles_that_did_grow_where_the_last_doesn't,_if_ten_or_more": {"175 °C": 30, "200 °C": 15, "250 °C": 12}, "at_400_°C_where_the_cycles_give_no_growth": {"left_on_each_nm2": {"O*": 14, "Si*": 11, "SiO*": 1.5, "H*": 0.058}, "most_limiting_step": "The face is still slowly filling with O, of which the doses remove less than they bring."}}, "r²SCAN+rVV10": {"outcomes": {"50 to 650 °C": "no growth of WSi2, with solid SiO2 favoured"}, "°C": [100, 150, 200, 250, 300, 350, 400], "W in a cycle": [0, 0, 0, 0, 0.019, 0, 0], "Si in a cycle": [0, 0, 0, 0.024, 0.038, 0, 0], "W from the precursor alone": [0, 0, 0, 0, 0, 0, -0.3], "still_changing_in_the_last_cycle": "300 and 650 °C", "earlier_cycles_that_did_grow_where_the_last_doesn't,_if_ten_or_more": {"350 °C": 11}, "at_400_°C_where_the_cycles_give_no_growth": {"left_on_each_nm2": {"O*": 16, "Si*": 7.6, "SiO*": 3.1, "H*": 0.086}, "most_limiting_step": "The face is still slowly filling with O, of which the doses remove less than they bring."}}, "optB88-vdW": {"outcomes": {"50 to 550 °C": "no growth of WSi2, with solid SiO2 favoured", "575 to 600 °C": "self-limited growth, with solid SiO2 favoured", "625 to 650 °C": "etching; a dose converts or removes nearly all of the main solid within reach, so the amounts may depend on that assumed depth"}, "°C": [100, 150, 200, 250, 300, 350, 400], "W in a cycle": [0, 0.0093, 0, 0.0086, 0, 0, 0], "Si in a cycle": [0, 0, 0.13, 0.017, 0, 0, 0], "W from the precursor alone": [0, 0.013, 0, 0, 0, "etches all within reach", "etches all within reach"], "still_changing_in_the_last_cycle": "150, 250 to 275 and 525 °C", "earlier_cycles_that_did_grow_where_the_last_doesn't,_if_ten_or_more": {"175 °C": 30, "200 °C": 20, "300 °C": 14}, "where_the_layer_swings_from_cycle_to_cycle_so_that_the_last_ones'_mean_is_given": "550 to 575 °C", "at_400_°C_where_the_cycles_give_no_growth": {"left_on_each_nm2": {"O*": 15, "Si*": 12, "SiO*": 0.84, "H*": 0.051}, "most_limiting_step": "The face is still slowly filling with O, of which the doses remove less than they bring."}}, "RPBE": {"outcomes": {"50 to 400 °C": "no growth of WSi2, with solid SiO2 favoured", "425 °C": "self-limited growth, off the film's composition, with solid SiO2 favoured", "450 to 650 °C": "self-limited growth, off the film's composition"}, "°C": [100, 150, 200, 250, 300, 350, 400], "W in a cycle": [0, 0, 0, 0.0067, 0.027, 0.031, 0.052], "Si in a cycle": [0, 0, 0.0069, 0.021, 0.073, 0.21, 0.32], "W from the precursor alone": [0, 0, 0, 0, 0.019, 0, -0.0064], "still_changing_in_the_last_cycle": "325 to 400 °C", "earlier_cycles_that_did_grow_where_the_last_doesn't,_if_ten_or_more": {"350 °C": 17, "375 °C": 26, "400 °C": 30}, "at_400_°C_where_the_cycles_give_no_growth": {"left_on_each_nm2": {"O*": 11, "H*": 0.39, "Cl*": 0.33}, "most_limiting_step": "The face is still slowly filling with O, of which the doses remove less than they bring."}}, "rev-vdW-DF2, if every adsorbate crowds every other": {"50 to 275 °C": "no growth of WSi2, with solid SiO2 favoured", "300 °C": "etching, with solid SiO2 favoured", "325 to 425 °C": "etching", "450 to 650 °C": "etching; a dose converts or removes nearly all of the main solid within reach, so the amounts may depend on that assumed depth"}, "rev-vdW-DF2, if a metal atom can join or leave the film with one halogen, as at a kink": {"50 to 525 °C": "no growth of WSi2, with solid SiO2 favoured", "550 to 650 °C": "etching; a dose converts or removes nearly all of the main solid within reach, so the amounts may depend on that assumed depth"}}, "one_simulated_cycle": {"about": "Cycle 100 of rev-vdW-DF2's simulation at 400 °C, on each nm². Only the largest amounts are given.", "doses": [{"dose": "WOCl4", "gases_given_off_less_taken_up": {"WOCl4(g)": -0.025, "WOCl3(g)": 0.024, "SiCl2(g)": 0.014, "H2(g)": 0.0072}, "left_after_its_purge": {"O*": 14, "Si*": 11, "SiO*": 1.5}, "change_in_solids": {}}, {"dose": "SiH3N(CH3)2", "gases_given_off_less_taken_up": {"H2(g)": 0.025, "SiH3N(CH3)2(g)": -0.016, "CH3NCH2(g)": 0.016}, "left_after_its_purge": {"O*": 14, "Si*": 11, "SiO*": 1.5, "H*": 0.058}, "change_in_solids": {}}]}, "simulated_window_up_to_400_°C": {"rev-vdW-DF2": "none", "r²SCAN+rVV10": "none", "optB88-vdW": "none", "RPBE": "none", "agreement": "No functional has one.", "rev-vdW-DF2, if every adsorbate crowds every other": "none", "rev-vdW-DF2, if a metal atom can join or leave the film with one halogen, as at a kink": "none"}}